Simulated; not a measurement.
{"material": "amorphous Nb₀.₈Mg₀.₂O₁.₈₉N₀.₂₁ on 4H-SiC", "family": "amorphous insulators on GaN and silicon carbide", "design": {"channel": "4H-SiC", "host": "Nb", "guest": "Mg", "share": 0.2, "nitrogen": 0.1}, "what": "one periodic stack of amorphous Nb₀.₈Mg₀.₂O₁.₈₉N₀.₂₁ and 4H-SiC(0001), with two interfaces", "formula": "Mg6Nb24C120H24N8O66Si120", "method": "Quenched from the melt with the learned potential PET-MAD, and partly relaxed in r²SCAN with the channel's inner planes held. The barriers use this stack's line-up, HSE06 edges for the channel, and dielectric-dependent PBE0 edges for the vibrating glass. The channel is two mirrored halves, whose backs are capped with hydrogen and face each other across a gap.", "check_against_measurements": {"summary": "Barriers for holes were compared with 18 photoemission values from three groups, mostly of simple oxides on GaN. A change of insulator within one group's values was 0.63 eV off, against 1.03 eV for predicting no change, but among the metal oxides alone it was hardly better than predicting no change. Barriers for electrons failed the same check (1.6 eV off, no better than no change), and oxynitrides, the interface's own dipole and the other properties are unchecked.", "properties": {"barrier for holes": {"bar": "missed, with an error in a change of 0.63 eV, where 0.5 was allowed and predicting no change gives 1.03", "least_change_taken_as_resolved": "0.65 eV"}}, "failed": {"barrier for electrons": "an error in a change of 1.63 eV, against a bar of 0.50 and 1.60 for predicting no change"}}, "known_limit": "Against 12 measured cases on GaN and SiC, ten of this method's conduction edges were within about 0.8 eV, as often high as low. MgO's was about 3 eV too low, and that of an oxide of Al and Ti 1.5 eV too high. So a change in the barrier for electrons between insulators was no better than predicting none.", "caveats": ["By our own rule, a cell is partly crystallised if its cations' strongest Bragg peak is over half a perfect crystal's. Glassy ones have 0.15 to 0.4 of it, and some lie between.", "The hybrid's gaps of these glasses can miss those of real films by about 2 eV either way. Silica's is 9.9 eV against a measured 8.9 (Afanas'ev and Stesmans, 2000), and MgO's barriers on GaN are 2.3 eV for holes and 0.1 for electrons, against a measured 1.2 and 2.8 (Supardan and colleagues, 2019)."], "quench_ps": 13.8, "partly_crystallised": false, "strongest_bragg_peak_of_the_cations": 0.241, "barriers_ev": {"electrons": -0.197, "holes": 1.818}, "r2scan_gap_at_one_k_point_ev": 1.634, "largest_force_left_ev_angstrom": 0.227, "structure_from_learned_potential": {"lattice_angstrom": [[9.228, 5.328, 0.0], [-9.228, 5.328, 0.0], [0.0, 0.0, 46.006]], "sites_fractional": [["Si", 0.0012, 0.5038, 0.5949], ["Si", 0.1659, 0.8366, 0.5971], ["Si", 0.9981, 0.0054, 0.5975], ["Si", 0.1681, 0.335, 0.5965], ["Si", 0.3336, 0.67, 0.5967], ["Si", 0.3326, 0.1716, 0.5938], ["Si", 0.4995, 0.5034, 0.5954], ["Si", 0.664, 0.8335, 0.5963], ["Si", 0.4984, 0.0079, 0.5972], ["Si", 0.6677, 0.3388, 0.5953], ["Si", 0.8318, 0.6687, 0.595], ["Si", 0.8346, 0.1697, 0.597], ["C", 0.1676, 0.6693, 0.5823], ["C", 0.3328, 0.0034, 0.582], ["C", 0.1639, 0.1685, 0.5816], ["C", 0.3326, 0.5029, 0.5823], ["C", 0.4991, 0.8389, 0.5832], ["C", 0.5018, 0.3384, 0.5813], ["C", 0.6659, 0.6689, 0.5818], ["C", 0.8306, 0.0014, 0.5828], ["C", 0.6674, 0.1702, 0.5831], ["C", 0.8346, 0.5033, 0.5813], ["C", 0.9987, 0.8375, 0.5832], ["C", 0.0013, 0.3359, 0.5828], ["Si", 0.167, 0.6671, 0.5413], ["Si", 0.3333, 0.0001, 0.5412], ["Si", 0.1656, 0.1667, 0.541], ["Si", 0.3328, 0.5003, 0.5412], ["Si", 0.4997, 0.8347, 0.5416], ["Si", 0.5006, 0.3344, 0.5407], ["Si", 0.6665, 0.6671, 0.5409], ["Si", 0.8327, 0.0001, 0.5416], ["Si", 0.6666, 0.1668, 0.5415], ["Si", 0.8335, 0.5005, 0.5407], ["Si", 1.0, 0.8346, 0.5417], ["Si", 0.0004, 0.3336, 0.5414], ["C", 0.1667, 0.5, 0.5274], ["C", 0.3333, 0.8333, 0.5274], ["C", 0.1667, 1.0, 0.5274], ["C", 0.3333, 0.3333, 0.5274], ["C", 0.5, 0.6667, 0.5274], ["C", 0.5, 0.1667, 0.5274], ["C", 0.6667, 0.5, 0.5274], ["C", 0.8333, 0.8333, 0.5274], ["C", 0.6667, 1.0, 0.5274], ["C", 0.8333, 0.3333, 0.5274], ["C", 0.0, 0.6667, 0.5274], ["C", 0.0, 0.1667, 0.5274], ["Si", 0.1667, 0.5, 0.4862], ["Si", 0.3333, 0.8333, 0.4862], ["Si", 0.1667, 1.0, 0.4862], ["Si", 0.3333, 0.3333, 0.4862], ["Si", 0.5, 0.6667, 0.4862], ["Si", 0.5, 0.1667, 0.4862], ["Si", 0.6667, 0.5, 0.4862], ["Si", 0.8333, 0.8333, 0.4862], ["Si", 0.6667, 1.0, 0.4862], ["Si", 0.8333, 0.3333, 0.4862], ["Si", 0.0, 0.6667, 0.4862], ["Si", 0.0, 0.1667, 0.4862], ["C", 0.1667, 0.6667, 0.4725], ["C", 0.3333, 0.0, 0.4725], ["C", 0.1667, 0.1667, 0.4725], ["C", 0.3333, 0.5, 0.4725], ["C", 0.5, 0.8333, 0.4725], ["C", 0.5, 0.3333, 0.4725], ["C", 0.6667, 0.6667, 0.4725], ["C", 0.8333, 0.0, 0.4725], ["C", 0.6667, 0.1667, 0.4725], ["C", 0.8333, 0.5, 0.4725], ["C", 0.0, 0.8333, 0.4725], ["C", 0.0, 0.3333, 0.4725], ["Si", 0.1667, 0.6667, 0.4315], ["Si", 0.3333, 0.0, 0.4315], ["Si", 0.1667, 0.1667, 0.4315], ["Si", 0.3333, 0.5, 0.4315], ["Si", 0.5, 0.8333, 0.4315], ["Si", 0.5, 0.3333, 0.4315], ["Si", 0.6667, 0.6667, 0.4315], ["Si", 0.8333, 0.0, 0.4315], ["Si", 0.6667, 0.1667, 0.4315], ["Si", 0.8333, 0.5, 0.4315], ["Si", 0.0, 0.8333, 0.4315], ["Si", 0.0, 0.3333, 0.4315], ["C", 1.0, 0.5, 0.4179], ["C", 0.1667, 0.8333, 0.4179], ["C", 0.0, 0.0, 0.4179], ["C", 0.1667, 0.3333, 0.4179], ["C", 0.3333, 0.6667, 0.4179], ["C", 0.3333, 0.1667, 0.4179], ["C", 0.5, 0.5, 0.4179], ["C", 0.6667, 0.8333, 0.4179], ["C", 0.5, 1.0, 0.4179], ["C", 0.6667, 0.3333, 0.4179], ["C", 0.8333, 0.6667, 0.4179], ["C", 0.8333, 0.1667, 0.4179], ["Si", 1.0, 0.5, 0.3767], ["Si", 0.1667, 0.8333, 0.3767], ["Si", 0.0, 0.0, 0.3767], ["Si", 0.1667, 0.3333, 0.3767], ["Si", 0.3333, 0.6667, 0.3767], ["Si", 0.3333, 0.1667, 0.3767], ["Si", 0.5, 0.5, 0.3767], ["Si", 0.6667, 0.8333, 0.3767], ["Si", 0.5, 1.0, 0.3767], ["Si", 0.6667, 0.3333, 0.3767], ["Si", 0.8333, 0.6667, 0.3767], ["Si", 0.8333, 0.1667, 0.3767], ["C", 0.1667, 0.6667, 0.363], ["C", 0.3333, 0.0, 0.363], ["C", 0.1667, 0.1667, 0.363], ["C", 0.3333, 0.5, 0.363], ["C", 0.5, 0.8333, 0.363], ["C", 0.5, 0.3333, 0.363], ["C", 0.6667, 0.6667, 0.363], ["C", 0.8333, 0.0, 0.363], ["C", 0.6667, 0.1667, 0.363], ["C", 0.8333, 0.5, 0.363], ["C", 0.0, 0.8333, 0.363], ["C", 0.0, 0.3333, 0.363], ["H", 0.1667, 0.6667, 0.3398], ["H", 0.3333, 0.0, 0.3398], ["H", 0.1667, 0.1667, 0.3398], ["H", 0.3333, 0.5, 0.3398], ["H", 0.5, 0.8333, 0.3398], ["H", 0.5, 0.3333, 0.3398], ["H", 0.6667, 0.6667, 0.3398], ["H", 0.8333, 0.0, 0.3398], ["H", 0.6667, 0.1667, 0.3398], ["H", 0.8333, 0.5, 0.3398], ["H", 0.0, 0.8333, 0.3398], ["H", 0.0, 0.3333, 0.3398], ["Si", 0.9981, 0.503, 0.002], ["Si", 0.1688, 0.8323, 0.0009], ["Si", 0.0052, 0.0028, 0.9986], ["Si", 0.1622, 0.335, 0.9998], ["Si", 0.3332, 0.6661, 0.9995], ["Si", 0.3345, 0.1682, 0.0012], ["Si", 0.4987, 0.5006, 0.0007], ["Si", 0.6619, 0.8328, 0.9973], ["Si", 0.5031, 0.0041, 0.9977], ["Si", 0.6642, 0.3358, 0.9989], ["Si", 0.8352, 0.6709, 0.0018], ["Si", 0.8328, 0.1721, 0.9994], ["C", 0.1679, 0.6667, 0.0141], ["C", 0.3345, 0.0006, 0.0136], ["C", 0.1668, 0.1699, 0.0133], ["C", 0.3318, 0.4993, 0.0133], ["C", 0.4989, 0.8348, 0.0127], ["C", 0.5003, 0.3352, 0.0137], ["C", 0.6666, 0.6692, 0.0132], ["C", 0.8336, 0.0015, 0.0106], ["C", 0.6673, 0.1713, 0.013], ["C", 0.8301, 0.5015, 0.014], ["C", 0.0019, 0.8358, 0.0138], ["C", 0.9979, 0.335, 0.0145], ["Si", 0.1676, 0.667, 0.055], ["Si", 0.334, 0.9999, 0.0546], ["Si", 0.1664, 0.1672, 0.0546], ["Si", 0.333, 0.4998, 0.0546], ["Si", 0.4999, 0.8339, 0.0539], ["Si", 0.5003, 0.3336, 0.0548], ["Si", 0.6665, 0.6676, 0.0546], ["Si", 0.833, 0.0, 0.0535], ["Si", 0.6667, 0.1676, 0.0542], ["Si", 0.8322, 0.4997, 0.055], ["Si", 0.0004, 0.8341, 0.0549], ["Si", 0.9994, 0.3332, 0.0551], ["C", 0.1667, 0.5, 0.0683], ["C", 0.3333, 0.8333, 0.0683], ["C", 0.1667, 1.0, 0.0683], ["C", 0.3333, 0.3333, 0.0683], ["C", 0.5, 0.6667, 0.0683], ["C", 0.5, 0.1667, 0.0683], ["C", 0.6667, 0.5, 0.0683], ["C", 0.8333, 0.8333, 0.0683], ["C", 0.6667, 1.0, 0.0683], ["C", 0.8333, 0.3333, 0.0683], ["C", 0.0, 0.6667, 0.0683], ["C", 0.0, 0.1667, 0.0683], ["Si", 0.1667, 0.5, 0.1095], ["Si", 0.3333, 0.8333, 0.1095], ["Si", 0.1667, 1.0, 0.1095], ["Si", 0.3333, 0.3333, 0.1095], ["Si", 0.5, 0.6667, 0.1095], ["Si", 0.5, 0.1667, 0.1095], ["Si", 0.6667, 0.5, 0.1095], ["Si", 0.8333, 0.8333, 0.1095], ["Si", 0.6667, 1.0, 0.1095], ["Si", 0.8333, 0.3333, 0.1095], ["Si", 0.0, 0.6667, 0.1095], ["Si", 0.0, 0.1667, 0.1095], ["C", 0.1667, 0.6667, 0.1232], ["C", 0.3333, 0.0, 0.1232], ["C", 0.1667, 0.1667, 0.1232], ["C", 0.3333, 0.5, 0.1232], ["C", 0.5, 0.8333, 0.1232], ["C", 0.5, 0.3333, 0.1232], ["C", 0.6667, 0.6667, 0.1232], ["C", 0.8333, 0.0, 0.1232], ["C", 0.6667, 0.1667, 0.1232], ["C", 0.8333, 0.5, 0.1232], ["C", 0.0, 0.8333, 0.1232], ["C", 0.0, 0.3333, 0.1232], ["Si", 0.1667, 0.6667, 0.1642], ["Si", 0.3333, 0.0, 0.1642], ["Si", 0.1667, 0.1667, 0.1642], ["Si", 0.3333, 0.5, 0.1642], ["Si", 0.5, 0.8333, 0.1642], ["Si", 0.5, 0.3333, 0.1642], ["Si", 0.6667, 0.6667, 0.1642], ["Si", 0.8333, 0.0, 0.1642], ["Si", 0.6667, 0.1667, 0.1642], ["Si", 0.8333, 0.5, 0.1642], ["Si", 0.0, 0.8333, 0.1642], ["Si", 0.0, 0.3333, 0.1642], ["C", 1.0, 0.5, 0.1778], ["C", 0.1667, 0.8333, 0.1778], ["C", 0.0, 0.0, 0.1778], ["C", 0.1667, 0.3333, 0.1778], ["C", 0.3333, 0.6667, 0.1778], ["C", 0.3333, 0.1667, 0.1778], ["C", 0.5, 0.5, 0.1778], ["C", 0.6667, 0.8333, 0.1778], ["C", 0.5, 1.0, 0.1778], ["C", 0.6667, 0.3333, 0.1778], ["C", 0.8333, 0.6667, 0.1778], ["C", 0.8333, 0.1667, 0.1778], ["Si", 1.0, 0.5, 0.2189], ["Si", 0.1667, 0.8333, 0.2189], ["Si", 0.0, 0.0, 0.2189], ["Si", 0.1667, 0.3333, 0.2189], ["Si", 0.3333, 0.6667, 0.2189], ["Si", 0.3333, 0.1667, 0.2189], ["Si", 0.5, 0.5, 0.2189], ["Si", 0.6667, 0.8333, 0.2189], ["Si", 0.5, 1.0, 0.2189], ["Si", 0.6667, 0.3333, 0.2189], ["Si", 0.8333, 0.6667, 0.2189], ["Si", 0.8333, 0.1667, 0.2189], ["C", 0.1667, 0.6667, 0.2326], ["C", 0.3333, 0.0, 0.2326], ["C", 0.1667, 0.1667, 0.2326], ["C", 0.3333, 0.5, 0.2326], ["C", 0.5, 0.8333, 0.2326], ["C", 0.5, 0.3333, 0.2326], ["C", 0.6667, 0.6667, 0.2326], ["C", 0.8333, 0.0, 0.2326], ["C", 0.6667, 0.1667, 0.2326], ["C", 0.8333, 0.5, 0.2326], ["C", 0.0, 0.8333, 0.2326], ["C", 0.0, 0.3333, 0.2326], ["H", 0.1667, 0.6667, 0.2559], ["H", 0.3333, 0.0, 0.2559], ["H", 0.1667, 0.1667, 0.2559], ["H", 0.3333, 0.5, 0.2559], ["H", 0.5, 0.8333, 0.2559], ["H", 0.5, 0.3333, 0.2559], ["H", 0.6667, 0.6667, 0.2559], ["H", 0.8333, 0.0, 0.2559], ["H", 0.6667, 0.1667, 0.2559], ["H", 0.8333, 0.5, 0.2559], ["H", 0.0, 0.8333, 0.2559], ["H", 0.0, 0.3333, 0.2559], ["O", 0.6401, 0.7527, 0.6917], ["O", 0.0839, 0.5598, 0.9132], ["O", 0.6424, 0.0887, 0.6857], ["Nb", 0.9737, 0.1544, 0.6625], ["O", 0.3456, 0.5655, 0.8225], ["O", 0.8634, 0.7082, 0.7493], ["O", 0.4558, 0.8091, 0.6791], ["O", 0.333, 0.1605, 0.9655], ["O", 0.4889, 0.5069, 0.631], ["O", 0.8309, 0.3156, 0.9146], ["O", 0.7266, 0.2095, 0.7439], ["Nb", 0.4749, 0.7666, 0.8137], ["O", 0.3401, 0.9824, 0.9158], ["N", 0.1647, 0.1848, 0.6813], ["Nb", 0.4214, 0.9227, 0.8864], ["O", 0.2, 0.6986, 0.8235], ["Mg", 0.3116, 0.8332, 0.6561], ["Nb", 0.2135, 0.3039, 0.8945], ["O", 0.4943, 0.0271, 0.6335], ["O", 0.9318, 0.6557, 0.6844], ["O", 0.8382, 0.0221, 0.6869], ["O", 0.487, 0.9288, 0.7296], ["Nb", 0.9007, 0.4472, 0.8783], ["O", 0.0643, 0.4391, 0.8591], ["Nb", 0.8781, 0.3376, 0.718], ["Nb", 0.1979, 0.0004, 0.9427], ["N", 0.429, 0.2126, 0.6802], ["O", 0.052, 0.843, 0.9147], ["O", 0.8262, 0.5434, 0.914], ["Nb", 0.4837, 0.6781, 0.9367], ["N", 0.9928, 0.513, 0.9649], ["O", 0.4412, 0.7789, 0.9061], ["Nb", 0.8416, 0.1156, 0.7673], ["O", 0.6161, 0.615, 0.9157], ["O", 0.9524, 0.7301, 0.8014], ["Nb", 0.0108, 0.7557, 0.7202], ["O", 0.6444, 0.7799, 0.8028], ["O", 0.9794, 0.3158, 0.6853], ["Nb", 0.078, 0.7693, 0.8358], ["O", 0.0022, 0.4864, 0.7948], ["Mg", 0.825, 0.8099, 0.7831], ["O", 0.2189, 0.8799, 0.6915], ["Nb", 0.5815, 0.1964, 0.6626], ["O", 0.1356, 0.3367, 0.9644], ["O", 0.5994, 0.0831, 0.8898], ["O", 0.7171, 0.4317, 0.7818], ["Nb", 0.5048, 0.6764, 0.66], ["O", 0.4004, 0.797, 0.7803], ["O", 0.1707, 0.8341, 0.6313], ["O", 0.3446, 0.6783, 0.6326], ["O", 0.9913, 0.026, 0.6325], ["O", 0.8396, 0.6702, 0.9644], ["Mg", 0.1482, 0.9803, 0.8809], ["O", 0.3905, 0.4947, 0.6796], ["O", 0.196, 0.2468, 0.8549], ["Nb", 0.8998, 0.5621, 0.7736], ["O", 0.9813, 0.2622, 0.7449], ["O", 0.6578, 0.3504, 0.9623], ["O", 0.0561, 0.9557, 0.8418], ["O", 0.5088, 0.5059, 0.9645], ["Nb", 0.9943, 0.3607, 0.9409], ["Mg", 0.6326, 0.2247, 0.7803], ["Nb", 0.2424, 0.0606, 0.7007], ["O", 0.8222, 0.649, 0.6308], ["O", 0.7662, 0.3204, 0.8544], ["O", 0.038, 0.0039, 0.9636], ["O", 0.3421, 0.476, 0.9097], ["O", 0.8486, 0.1755, 0.6325], ["Nb", 0.6364, 0.9239, 0.7043], ["O", 0.324, 0.0847, 0.7367], ["Mg", 0.7002, 0.1099, 0.8456], ["Mg", 0.6531, 0.1559, 0.9353], ["N", 0.954, 0.635, 0.8611], ["O", 0.7445, 0.1425, 0.7992], ["Nb", 0.1383, 0.4839, 0.8215], ["N", 0.6296, 0.8066, 0.9603], ["O", 0.8387, 0.1984, 0.9632], ["O", 0.9923, 0.5072, 0.6313], ["O", 0.5194, 0.0213, 0.9634], ["Nb", 0.8514, 0.5179, 0.6536], ["Nb", 0.0272, 0.1159, 0.8295], ["O", 0.1731, 0.3269, 0.6324], ["O", 0.3319, 0.6483, 0.9639], ["Nb", 0.0241, 0.668, 0.9353], ["O", 0.1556, 0.7921, 0.7505], ["O", 0.6467, 0.808, 0.6315], ["O", 0.0369, 0.9388, 0.7164], ["N", 0.6764, 0.3483, 0.633], ["O", 0.0393, 0.2679, 0.908], ["O", 0.7365, 0.952, 0.7435], ["O", 0.5151, 0.9048, 0.8442], ["O", 0.0923, 0.2976, 0.8076], ["O", 0.8775, 0.0932, 0.8499], ["Nb", 0.3278, 0.3158, 0.6591], ["Nb", 0.3606, 0.9313, 0.7565], ["O", 0.2555, 0.8994, 0.8621], ["O", 0.9337, 0.0246, 0.7908], ["O", 0.4398, 0.066, 0.785], ["O", 0.3403, 0.1942, 0.6285], ["O", 0.7545, 0.3672, 0.6854], ["Nb", 0.6834, 0.5314, 0.9407], ["N", 0.949, 0.5218, 0.734], ["O", 0.2186, 0.1411, 0.909], ["N", 0.1615, 0.8229, 0.9632]]}, "structure_after_r2scan": {"lattice_angstrom": [[9.228, 5.328, 0.0], [-9.228, 5.328, 0.0], [0.0, 0.0, 46.006]], "sites_fractional": [["Si", 0.0017, 0.5002, 0.5948], ["Si", 0.167, 0.8331, 0.5969], ["Si", 0.9986, 0.9993, 0.596], ["Si", 0.168, 0.3297, 0.5965], ["Si", 0.3333, 0.6654, 0.5963], ["Si", 0.3329, 0.1671, 0.5935], ["Si", 0.4996, 0.4989, 0.5948], ["Si", 0.6641, 0.8288, 0.5959], ["Si", 0.4993, 0.0038, 0.5967], ["Si", 0.6676, 0.3345, 0.5953], ["Si", 0.8322, 0.6643, 0.595], ["Si", 0.8353, 0.1649, 0.5968], ["C", 0.1678, 0.6659, 0.5823], ["C", 0.3335, 1.0, 0.5819], ["C", 0.1646, 0.1647, 0.5813], ["C", 0.3322, 0.4986, 0.5824], ["C", 0.4993, 0.8351, 0.5832], ["C", 0.5019, 0.3344, 0.5813], ["C", 0.6665, 0.6649, 0.5817], ["C", 0.8307, 0.9972, 0.5825], ["C", 0.6684, 0.1667, 0.5831], ["C", 0.8347, 0.4995, 0.5814], ["C", 0.9992, 0.8326, 0.583], ["C", 0.0017, 0.3324, 0.583], ["Si", 0.1671, 0.6665, 0.5412], ["Si", 0.3333, 0.9995, 0.5411], ["Si", 0.1659, 0.1662, 0.5408], ["Si", 0.3325, 0.4995, 0.5412], ["Si", 0.4997, 0.834, 0.5415], ["Si", 0.5008, 0.3339, 0.5406], ["Si", 0.6668, 0.6664, 0.5408], ["Si", 0.8325, 0.9993, 0.5413], ["Si", 0.6668, 0.1663, 0.5414], ["Si", 0.8335, 0.4998, 0.5406], ["Si", 0.9999, 0.8334, 0.5415], ["Si", 0.0006, 0.3331, 0.5414], ["C", 0.1667, 0.5, 0.5274], ["C", 0.3333, 0.8333, 0.5274], ["C", 0.1667, 1.0, 0.5274], ["C", 0.3333, 0.3333, 0.5274], ["C", 0.5, 0.6667, 0.5274], ["C", 0.5, 0.1667, 0.5274], ["C", 0.6667, 0.5, 0.5274], ["C", 0.8333, 0.8333, 0.5274], ["C", 0.6667, 1.0, 0.5274], ["C", 0.8333, 0.3333, 0.5274], ["C", 0.0, 0.6667, 0.5274], ["C", 0.0, 0.1667, 0.5274], ["Si", 0.1667, 0.5, 0.4862], ["Si", 0.3333, 0.8333, 0.4862], ["Si", 0.1667, 1.0, 0.4862], ["Si", 0.3333, 0.3333, 0.4862], ["Si", 0.5, 0.6667, 0.4862], ["Si", 0.5, 0.1667, 0.4862], ["Si", 0.6667, 0.5, 0.4862], ["Si", 0.8333, 0.8333, 0.4862], ["Si", 0.6667, 1.0, 0.4862], ["Si", 0.8333, 0.3333, 0.4862], ["Si", 0.0, 0.6667, 0.4862], ["Si", 0.0, 0.1667, 0.4862], ["C", 0.1667, 0.6667, 0.4725], ["C", 0.3333, 0.0, 0.4725], ["C", 0.1667, 0.1667, 0.4725], ["C", 0.3333, 0.5, 0.4725], ["C", 0.5, 0.8333, 0.4725], ["C", 0.5, 0.3333, 0.4725], ["C", 0.6667, 0.6667, 0.4725], ["C", 0.8333, 0.0, 0.4725], ["C", 0.6667, 0.1667, 0.4725], ["C", 0.8333, 0.5, 0.4725], ["C", 0.0, 0.8333, 0.4725], ["C", 0.0, 0.3333, 0.4725], ["Si", 0.1667, 0.6667, 0.4315], ["Si", 0.3333, 0.0, 0.4315], ["Si", 0.1667, 0.1667, 0.4315], ["Si", 0.3333, 0.5, 0.4315], ["Si", 0.5, 0.8333, 0.4315], ["Si", 0.5, 0.3333, 0.4315], ["Si", 0.6667, 0.6667, 0.4315], ["Si", 0.8333, 0.0, 0.4315], ["Si", 0.6667, 0.1667, 0.4315], ["Si", 0.8333, 0.5, 0.4315], ["Si", 0.0, 0.8333, 0.4315], ["Si", 0.0, 0.3333, 0.4315], ["C", 1.0, 0.5, 0.4179], ["C", 0.1667, 0.8333, 0.4179], ["C", 0.0, 0.0, 0.4179], ["C", 0.1667, 0.3333, 0.4179], ["C", 0.3333, 0.6667, 0.4179], ["C", 0.3333, 0.1667, 0.4179], ["C", 0.5, 0.5, 0.4179], ["C", 0.6667, 0.8333, 0.4179], ["C", 0.5, 1.0, 0.4179], ["C", 0.6667, 0.3333, 0.4179], ["C", 0.8333, 0.6667, 0.4179], ["C", 0.8333, 0.1667, 0.4179], ["Si", 1.0, 0.5, 0.3767], ["Si", 0.1667, 0.8333, 0.3767], ["Si", 0.0, 0.0, 0.3767], ["Si", 0.1667, 0.3333, 0.3767], ["Si", 0.3333, 0.6667, 0.3767], ["Si", 0.3333, 0.1667, 0.3767], ["Si", 0.5, 0.5, 0.3767], ["Si", 0.6667, 0.8333, 0.3767], ["Si", 0.5, 1.0, 0.3767], ["Si", 0.6667, 0.3333, 0.3767], ["Si", 0.8333, 0.6667, 0.3767], ["Si", 0.8333, 0.1667, 0.3767], ["C", 0.1667, 0.6667, 0.363], ["C", 0.3333, 0.0, 0.363], ["C", 0.1667, 0.1667, 0.363], ["C", 0.3333, 0.5, 0.363], ["C", 0.5, 0.8333, 0.363], ["C", 0.5, 0.3333, 0.363], ["C", 0.6667, 0.6667, 0.363], ["C", 0.8333, 0.0, 0.363], ["C", 0.6667, 0.1667, 0.363], ["C", 0.8333, 0.5, 0.363], ["C", 0.0, 0.8333, 0.363], ["C", 0.0, 0.3333, 0.363], ["H", 0.1667, 0.6667, 0.3398], ["H", 0.3333, 0.0, 0.3398], ["H", 0.1667, 0.1667, 0.3398], ["H", 0.3333, 0.5, 0.3398], ["H", 0.5, 0.8333, 0.3398], ["H", 0.5, 0.3333, 0.3398], ["H", 0.6667, 0.6667, 0.3398], ["H", 0.8333, 0.0, 0.3398], ["H", 0.6667, 0.1667, 0.3398], ["H", 0.8333, 0.5, 0.3398], ["H", 0.0, 0.8333, 0.3398], ["H", 0.0, 0.3333, 0.3398], ["Si", 0.9979, 0.5026, 0.0018], ["Si", 0.1674, 0.8314, 0.9999], ["Si", 0.004, 0.0007, 0.9988], ["Si", 0.1636, 0.334, 0.0004], ["Si", 0.3339, 0.6656, 0.0003], ["Si", 0.3335, 0.1654, 0.0004], ["Si", 0.4985, 0.5006, 0.0011], ["Si", 0.6633, 0.8341, 0.9988], ["Si", 0.5026, 0.0031, 0.9976], ["Si", 0.664, 0.3351, 0.9993], ["Si", 0.8329, 0.6693, 0.0021], ["Si", 0.8327, 0.1703, 0.9998], ["C", 0.168, 0.6668, 0.0139], ["C", 0.334, 0.9993, 0.0132], ["C", 0.1669, 0.1682, 0.0131], ["C", 0.3318, 0.4985, 0.0139], ["C", 0.499, 0.8351, 0.0132], ["C", 0.4985, 0.3334, 0.0134], ["C", 0.6658, 0.6688, 0.0139], ["C", 0.8347, 0.0016, 0.0113], ["C", 0.6671, 0.1701, 0.013], ["C", 0.83, 0.5008, 0.0142], ["C", 0.0009, 0.8343, 0.0137], ["C", 0.9983, 0.3344, 0.0143], ["Si", 0.1675, 0.6671, 0.0548], ["Si", 0.3337, 0.9993, 0.0543], ["Si", 0.1666, 0.1668, 0.0545], ["Si", 0.3329, 0.4994, 0.0549], ["Si", 0.4997, 0.8338, 0.0542], ["Si", 0.4997, 0.3329, 0.0547], ["Si", 0.6663, 0.6673, 0.0549], ["Si", 0.8335, 0.0001, 0.0538], ["Si", 0.6666, 0.1674, 0.0543], ["Si", 0.8323, 0.4994, 0.0551], ["Si", 0.0005, 0.8338, 0.0548], ["Si", 0.9994, 0.3333, 0.055], ["C", 0.1667, 0.5, 0.0683], ["C", 0.3333, 0.8333, 0.0683], ["C", 0.1667, 1.0, 0.0683], ["C", 0.3333, 0.3333, 0.0683], ["C", 0.5, 0.6667, 0.0683], ["C", 0.5, 0.1667, 0.0683], ["C", 0.6667, 0.5, 0.0683], ["C", 0.8333, 0.8333, 0.0683], ["C", 0.6667, 1.0, 0.0683], ["C", 0.8333, 0.3333, 0.0683], ["C", 0.0, 0.6667, 0.0683], ["C", 0.0, 0.1667, 0.0683], ["Si", 0.1667, 0.5, 0.1095], ["Si", 0.3333, 0.8333, 0.1095], ["Si", 0.1667, 1.0, 0.1095], ["Si", 0.3333, 0.3333, 0.1095], ["Si", 0.5, 0.6667, 0.1095], ["Si", 0.5, 0.1667, 0.1095], ["Si", 0.6667, 0.5, 0.1095], ["Si", 0.8333, 0.8333, 0.1095], ["Si", 0.6667, 1.0, 0.1095], ["Si", 0.8333, 0.3333, 0.1095], ["Si", 0.0, 0.6667, 0.1095], ["Si", 0.0, 0.1667, 0.1095], ["C", 0.1667, 0.6667, 0.1232], ["C", 0.3333, 0.0, 0.1232], ["C", 0.1667, 0.1667, 0.1232], ["C", 0.3333, 0.5, 0.1232], ["C", 0.5, 0.8333, 0.1232], ["C", 0.5, 0.3333, 0.1232], ["C", 0.6667, 0.6667, 0.1232], ["C", 0.8333, 0.0, 0.1232], ["C", 0.6667, 0.1667, 0.1232], ["C", 0.8333, 0.5, 0.1232], ["C", 0.0, 0.8333, 0.1232], ["C", 0.0, 0.3333, 0.1232], ["Si", 0.1667, 0.6667, 0.1642], ["Si", 0.3333, 0.0, 0.1642], ["Si", 0.1667, 0.1667, 0.1642], ["Si", 0.3333, 0.5, 0.1642], ["Si", 0.5, 0.8333, 0.1642], ["Si", 0.5, 0.3333, 0.1642], ["Si", 0.6667, 0.6667, 0.1642], ["Si", 0.8333, 0.0, 0.1642], ["Si", 0.6667, 0.1667, 0.1642], ["Si", 0.8333, 0.5, 0.1642], ["Si", 0.0, 0.8333, 0.1642], ["Si", 0.0, 0.3333, 0.1642], ["C", 1.0, 0.5, 0.1778], ["C", 0.1667, 0.8333, 0.1778], ["C", 0.0, 0.0, 0.1778], ["C", 0.1667, 0.3333, 0.1778], ["C", 0.3333, 0.6667, 0.1778], ["C", 0.3333, 0.1667, 0.1778], ["C", 0.5, 0.5, 0.1778], ["C", 0.6667, 0.8333, 0.1778], ["C", 0.5, 1.0, 0.1778], ["C", 0.6667, 0.3333, 0.1778], ["C", 0.8333, 0.6667, 0.1778], ["C", 0.8333, 0.1667, 0.1778], ["Si", 1.0, 0.5, 0.2189], ["Si", 0.1667, 0.8333, 0.2189], ["Si", 0.0, 0.0, 0.2189], ["Si", 0.1667, 0.3333, 0.2189], ["Si", 0.3333, 0.6667, 0.2189], ["Si", 0.3333, 0.1667, 0.2189], ["Si", 0.5, 0.5, 0.2189], ["Si", 0.6667, 0.8333, 0.2189], ["Si", 0.5, 1.0, 0.2189], ["Si", 0.6667, 0.3333, 0.2189], ["Si", 0.8333, 0.6667, 0.2189], ["Si", 0.8333, 0.1667, 0.2189], ["C", 0.1667, 0.6667, 0.2326], ["C", 0.3333, 0.0, 0.2326], ["C", 0.1667, 0.1667, 0.2326], ["C", 0.3333, 0.5, 0.2326], ["C", 0.5, 0.8333, 0.2326], ["C", 0.5, 0.3333, 0.2326], ["C", 0.6667, 0.6667, 0.2326], ["C", 0.8333, 0.0, 0.2326], ["C", 0.6667, 0.1667, 0.2326], ["C", 0.8333, 0.5, 0.2326], ["C", 0.0, 0.8333, 0.2326], ["C", 0.0, 0.3333, 0.2326], ["H", 0.1667, 0.6667, 0.2559], ["H", 0.3333, 0.0, 0.2559], ["H", 0.1667, 0.1667, 0.2559], ["H", 0.3333, 0.5, 0.2559], ["H", 0.5, 0.8333, 0.2559], ["H", 0.5, 0.3333, 0.2559], ["H", 0.6667, 0.6667, 0.2559], ["H", 0.8333, 0.0, 0.2559], ["H", 0.6667, 0.1667, 0.2559], ["H", 0.8333, 0.5, 0.2559], ["H", 0.0, 0.8333, 0.2559], ["H", 0.0, 0.3333, 0.2559], ["O", 0.6385, 0.7346, 0.6896], ["O", 0.0986, 0.5538, 0.9145], ["O", 0.6506, 0.0804, 0.686], ["Nb", 0.9759, 0.1358, 0.6604], ["O", 0.3633, 0.518, 0.8127], ["O", 0.8726, 0.6743, 0.751], ["O", 0.46, 0.802, 0.6781], ["O", 0.3273, 0.1506, 0.9645], ["O", 0.4899, 0.4988, 0.6306], ["O", 0.833, 0.3108, 0.9149], ["O", 0.7398, 0.1773, 0.7434], ["Nb", 0.4766, 0.7324, 0.813], ["O", 0.3402, 0.9892, 0.9106], ["N", 0.164, 0.1627, 0.6807], ["Nb", 0.4289, 0.9086, 0.8871], ["O", 0.2287, 0.6531, 0.8254], ["Mg", 0.3126, 0.8228, 0.6553], ["Nb", 0.1978, 0.2786, 0.8857], ["O", 0.4979, 0.0225, 0.6334], ["O", 0.9326, 0.6415, 0.6857], ["O", 0.8385, 0.0038, 0.685], ["O", 0.4928, 0.9131, 0.7294], ["Nb", 0.9424, 0.386, 0.8778], ["O", 0.1182, 0.3887, 0.8563], ["Nb", 0.8831, 0.3072, 0.7159], ["Nb", 0.1868, 0.9982, 0.941], ["N", 0.4313, 0.1989, 0.6804], ["O", 0.061, 0.8306, 0.9114], ["O", 0.8338, 0.5509, 0.9161], ["Nb", 0.4989, 0.6829, 0.9399], ["N", 0.9925, 0.5089, 0.9646], ["O", 0.4358, 0.7632, 0.9082], ["Nb", 0.8547, 0.0761, 0.7646], ["O", 0.6156, 0.6149, 0.917], ["O", 0.972, 0.6818, 0.8024], ["Nb", 0.0176, 0.7393, 0.7211], ["O", 0.649, 0.7465, 0.8037], ["O", 0.9899, 0.3003, 0.6838], ["Nb", 0.0985, 0.7164, 0.8367], ["O", 0.0367, 0.4558, 0.7907], ["Mg", 0.8277, 0.7556, 0.7865], ["O", 0.2239, 0.8668, 0.6912], ["Nb", 0.588, 0.1871, 0.6623], ["O", 0.1414, 0.3345, 0.9646], ["O", 0.6101, 0.0589, 0.8916], ["O", 0.7422, 0.3977, 0.7829], ["Nb", 0.5018, 0.6619, 0.6582], ["O", 0.4161, 0.7823, 0.7806], ["O", 0.173, 0.8297, 0.6312], ["O", 0.3429, 0.6685, 0.6324], ["O", 0.992, 0.0119, 0.6313], ["O", 0.8303, 0.6676, 0.9655], ["Mg", 0.176, 0.9755, 0.8773], ["O", 0.3883, 0.4813, 0.6791], ["O", 0.203, 0.1693, 0.8517], ["Nb", 0.9218, 0.527, 0.7723], ["O", 0.9892, 0.2238, 0.7418], ["O", 0.658, 0.3514, 0.963], ["O", 0.0511, 0.8903, 0.8397], ["O", 0.5086, 0.511, 0.9651], ["Nb", 0.0006, 0.3591, 0.9428], ["Mg", 0.6517, 0.1904, 0.7801], ["Nb", 0.2498, 0.0471, 0.7007], ["O", 0.8231, 0.6416, 0.6309], ["O", 0.8124, 0.261, 0.8532], ["O", 0.0333, 0.0006, 0.9634], ["O", 0.3605, 0.4246, 0.896], ["O", 0.8493, 0.165, 0.6324], ["Nb", 0.6381, 0.9072, 0.7025], ["O", 0.3283, 0.0642, 0.7372], ["Mg", 0.7175, 0.0553, 0.8415], ["Mg", 0.6622, 0.1402, 0.9348], ["N", 0.9812, 0.569, 0.8613], ["O", 0.758, 0.0986, 0.7974], ["Nb", 0.1628, 0.432, 0.816], ["N", 0.6413, 0.8179, 0.9615], ["O", 0.8395, 0.1908, 0.9635], ["O", 0.9942, 0.5022, 0.6314], ["O", 0.5199, 0.0183, 0.9632], ["Nb", 0.8531, 0.5105, 0.6535], ["Nb", 0.0312, 0.0495, 0.8264], ["O", 0.1717, 0.3149, 0.6326], ["O", 0.3381, 0.648, 0.9648], ["Nb", 0.0301, 0.6634, 0.9328], ["O", 0.1643, 0.7673, 0.7505], ["O", 0.6452, 0.7997, 0.6311], ["O", 0.0433, 0.9208, 0.7186], ["N", 0.6781, 0.3416, 0.6331], ["O", 0.046, 0.2931, 0.9053], ["O", 0.7375, 0.9196, 0.7409], ["O", 0.5228, 0.8697, 0.8444], ["O", 0.0977, 0.24, 0.8054], ["O", 0.8895, 0.0343, 0.8487], ["Nb", 0.3254, 0.301, 0.6591], ["Nb", 0.3683, 0.9148, 0.7562], ["O", 0.2656, 0.8691, 0.8597], ["O", 0.9389, 0.971, 0.7879], ["O", 0.4521, 0.0461, 0.7851], ["O", 0.3384, 0.1843, 0.6283], ["O", 0.7621, 0.353, 0.6847], ["Nb", 0.6867, 0.5264, 0.9408], ["N", 0.9602, 0.4915, 0.732], ["O", 0.1735, 0.1147, 0.9078], ["N", 0.1579, 0.8236, 0.9621]]}, "definitions": "The barrier for holes is the channel's valence edge less the insulator's, and that for electrons is the insulator's conduction edge less the channel's. By our own rule, the glass's valence edge passes over one filled level for every 20 anions, which in oxides usually puts it 0.2 to 0.7 eV under the highest, and with nitrogen can put it further. Its conduction edge passes over up to as many empty levels that are spread over fewer than ten atoms.", "run_times": ["r²SCAN and HSE06 on the channel's crystal (8 atoms): 8 s on 16 vCPUs (Intel Xeon).", "melt, quench and vibrations of the glass with PET-MAD, 6 runs (105 atoms): 1,628 to 2,137 s each on 4 vCPUs (AMD EPYC).", "r²SCAN relaxation of the glass in the DFT code, 6 runs (105 atoms): 255 to 582 s each on 16 vCPUs (AMD EPYC, Intel Xeon).", "levels of the glass in the DFT code, once with HSE06 and twice with dielectric-dependent PBE0, 6 runs (105 atoms): 247 to 848 s each on 16 vCPUs (AMD EPYC, Intel Xeon).", "melt and quench of the insulator on the channel with PET-MAD, 10 runs (272 atoms): 800 to 2,025 s each on 16 vCPUs (AMD EPYC, Intel Xeon).", "r²SCAN relaxation of the stack in the DFT code, 10 runs (368 atoms): 185 to 612 s each on 16 vCPUs (AMD EPYC, Intel Xeon)."]}